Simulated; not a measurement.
{"formula": "Sr3LaFe4O12", "space_group": "Im-3m", "property": "magnetocrystalline anisotropy and orbital moments", "method": {"name": "r²SCAN with spin–orbit coupling, by second variation with a local stand-in for r²SCAN's exchange–correlation kernel in the spins' response", "program": "dft", "known_error": "On 20 ferromagnetic metals in our tests, given their measured structures and orders, it had the measured easy direction for 15 and the anisotropy constant within a factor of two for 10, but another order can reverse its sign."}, "notes": ["The finest k-mesh has 216 points, with 132 empty bands and a smearing of 0.1 eV.", "By its cubic symmetry the crystal has no anisotropy of second order.", "The remaining notes are on the crystal's structure and ground state.", "r²SCAN+U can choose the wrong magnetic order, or give one to a crystal that really has none."], "caution": "The crystal's structure or ground state is in some doubt; see the notes after the results.", "values": {"anisotropy_constant_MJ_per_m3": null}, "structure": {"cell": {"a": 7.74}, "sites": [["Sr", "6b", 0, 0.5, 0.5], ["La", "2a", 0, 0, 0], ["Fe", "8c", 0.25, 0.25, 0.25], ["O", "24h", 0, 0.2465, 0.2465]], "relaxed_in": "r²SCAN+U (U = 2.5 eV on Fe)", "starting_structure": "a guess, made by putting other elements into another crystal's structure, and relaxing or resizing it with learned potentials"}, "ground_state": {"method": "r²SCAN+U", "program": "dft", "energy_above_hull_meV_per_atom": 0, "magnetic_order": "ferromagnetic"}, "notes_on_the_results": {"notes": ["None of the figures below is given as a value, since it is an oxide or a halide that comes out as a metal, which is often false and then spoils the anisotropy.", "Spin–orbit coupling is added to the collinear state by second variation. In r²SCAN the spin moments within atomic spheres are Fe 3.30, O 0.14 μB. This calculation leaves out the U, so its moments and gap differ from the ground state's. The net spin moment gives μ₀M = 0.81 T.", "Orbital moments within atomic spheres, in second variation, with the spins along a, and positive where parallel to the atom's spin: Fe 0.019 μB.", "The remaining notes are on the crystal's structure and ground state.", "The Fe ions lie on a symmetry axis and, by a rough count from the net moment, may have their d level partly filled, and no run started from a Jahn–Teller distortion that alternates from ion to ion. So r²SCAN+U could have missed a gap that needs such a distortion, or an order of the orbitals or charges.", "The crystal comes out as a metal with its U, which suits insulators: a U favours moments, and an order of charges or orbitals that would open a gap can be missed."]}, "run_times": {"this_property": ["r²SCAN single point with force-theorem magnetic anisotropy (20 atoms, 6×6×6 k-mesh, spin-polarised): 30 s on 16 vCPUs (AMD EPYC)."]}}